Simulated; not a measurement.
{"formula": "TiO(SO4)·H2O", "space_group": "P2_12_12_1", "property": "refractive index and optical absorption", "method": {"name": "r²SCAN by independent particles, moved to HSE06's gap, without excitons, local fields, phonons or spin–orbit coupling", "program": "dft", "known_error": "In our tests on 54 crystals with direct gaps over 1.2 eV, it missed the refractive index measured below the gap by 3% on average, while Abbe numbers were about a quarter too high, and absorption near the edge was often only half the measured."}, "notes": ["The onsets share the error of HSE06's gap. In our tests on 35 oxides of early transition metals to which it gave over 4 eV, HSE06's gap was always wider than the measured one, mostly an edge of absorption, by 1.0 eV on average.", "Coordinates of k are in the reciprocal axes of the conventional cell.", "The remaining notes are on the crystal's structure and ground state.", "In a wide-gap oxide of Ti, V, Nb, Ta, Mo or W, the gap in r²SCAN is typically 0 to 15% below the measured edge of absorption, by our tests."], "structure": {"cell": {"a": 5.1, "b": 8.654, "c": 9.822}, "sites": [["Ti", "4a", 0.2437, 0.2114, 0.3794], ["H", "4a", 0.0727, 0.0752, 0.9502], ["H", "4a", 0.1143, 0.9274, 0.4689], ["S", "4a", 0.2334, 0.5847, 0.3241], ["O", "4a", 0.0342, 0.1374, 0.2108], ["O", "4a", 0.0399, 0.7321, 0.0212], ["O", "4a", 0.0728, 0.337, 0.738], ["O", "4a", 0.2193, 0.3876, 0.9685], ["O", "4a", 0.2348, 0.0226, 0.9256], ["O", "4a", 0.251, 0.5845, 0.7922]], "relaxed_in": "r²SCAN", "starting_structure": "a calculated one from the Materials Project"}, "values": {"refractive_index_at_long_wavelengths": 1.82, "electronic_permittivity": 3.3, "refractive_index_at_589_nm": 1.87, "refractive_index_at_589_nm_by_polarisation": {"along a": 1.98, "along b": 1.75, "along c": 1.86}, "birefringence_at_long_wavelengths": 0.192, "birefringence_at_589_nm": 0.226, "abbe_number": 22, "onset_of_direct_absorption_at_1_per_μm_eV": 4.21, "onset_above_band_gap_eV": 0.01, "onset_of_direct_absorption_at_10_per_μm_eV": 4.21, "direct_absorption_at_589_nm_per_μm": 0, "efficiency_of_an_ideal_solar_cell_0.5_μm_thick_by_direct_absorption_percent": 0.0}, "ground_state": {"method": "r²SCAN", "program": "dft", "energy_above_hull_meV_per_atom": 0, "magnetic_order": "none"}, "notes_on_the_results": {"notes": ["Every transition is moved up by 1.14 eV, which makes the least direct gap 4.21 eV, as in HSE06. That is also its band gap, to within 0.02 eV.", "The transition across r²SCAN's least direct gap, at a point near k = (0, 0.08, 0.25), is weak: its Kane energy 2|p|²/m is 0.98 eV, as a mean over polarisations (2.9 along a, 0.02 along b and 0.01 along c). Several states lie at each end, and the Kane energy is summed over those at one end. The first transition at that point whose mean Kane energy is 1 eV or more lies 1.70 eV higher. But absorption is strong just above that gap, so the transition across the least direct gap doesn't describe the edge.", "Some polarisation reaches 1 per μm at 4.21 eV, and at 4.49 eV all of them do, a spread of 0.28 eV. By axis, it is first reached at 4.21 eV along a, 4.27 eV along b and 4.49 eV along c.", "Up to 11 eV, the mean ε₂, smoothed, has 5 peaks, of which the lowest in energy and the most prominent are 1.4 at 4.3 eV, 3.8 at 5.0 eV, 3.2 at 6.0 eV and 2.5 at 7.1 eV."]}, "run_times": {"this_property": ["HSE06 single point with band energies (40 atoms, 18 k-points, bands at 7 k-points): 77 s on 16 vCPUs (AMD EPYC).", "r²SCAN single point with independent-particle optics, 2 runs (40 atoms, 54 k-points): 29 s (1 k-point for the optics, 78 empty bands) and 4.2 min (122 empty bands) on 16 vCPUs (AMD EPYC).", "Together these used 96 vCPU-minutes."]}}